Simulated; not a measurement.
{"formula": "Mo3Al2Ge4", "space_group": "C2", "property": "optical response and colour of a metal", "method": {"name": "r²SCAN", "program": "dft", "known_error": "In our tests on 21 metals, its reflectance near 633 nm missed the measured one by 4 percentage points in the median, but by 19 to 28 in copper, TiN and AuAl₂, and in an earlier test by 38 in VN."}, "notes": ["The spectrum is that of independent particles, without local fields or spin–orbit coupling. The free electrons' damping isn't calculated, but taken as 0.1 eV. The transitions between bands are smeared by 0.1 eV, and their lifetimes, which would smooth peaks and dips, are left out.", "A reflectance is a flat surface's at normal incidence, and the colour is that of its mirror reflection in daylight. They and ε are means over polarisations. The film is free-standing and has that mean ε, and the sunlight is AM1.5G. The sphere is far smaller than the wavelength, and a value for a range is a mean over photon energy.", "The lowest plasmon is taken as the first energy at which ε₁ rises through zero with an ε₂ under 2, or under 5 if that zero is sharp. The strongest peak of energy loss can lie far higher. Over 8 eV ε₁ often grazes zero, so the plasmon can be many eV wide, and another zero could have counted. Its energy hasn't been tested against measurement."], "values": {"unscreened_plasma_energy_of_free_electrons_eV": 2.43, "least_unscreened_plasma_energy_over_polarisations_eV": 2.07, "polarisation_of_plasmon_and_onset": "in the direction in which the crystal conducts best", "lowest_plasmon_eV": 20.12, "interband_onset_eV": null, "reflectance_percent": {"450 nm": 51, "550 nm": 49, "633 nm": 49, "650 nm": 49}, "permittivity_at_633_nm": {"ε1": 18, "ε2": 19}, "interband_ε2": {"0.5 eV": 26, "0.75 eV": 12, "1 eV": 7.6, "1.25 eV": 11, "1.5 eV": 19, "2 eV": 19, "3 eV": 18, "5 eV": 19}, "colour_CIELAB": {"L*": 76, "a*": -1, "b*": -1, "C*": 1}, "sunlight_absorbed_by_an_opaque_piece_percent": 52, "daylight_through_a_10_nm_film_percent": 20, "width_of_hyperbolic_range_eV": 0.0, "absorption_of_a_small_sphere_in_water_um2_per_um3": {"400 to 700 nm": 7.5, "700 to 1350 nm": 2.3}, "mean_interband_ε2_from_800_to_2500_nm": 13}, "structure": {"cell": {"a": 4.815, "b": 8.351, "c": 6.687, "beta": 90.24}, "sites": [["Mo", "2a", 0, 0, 0], ["Mo", "4c", 0.2488, 0.7496, 0.3264], ["Al", "4c", 0.2439, 0.4162, 0.3357], ["Ge", "2a", 0, 0.341, 0], ["Ge", "2a", 0, 0.6644, 0], ["Ge", "4c", 0.2479, 0.0822, 0.3381]], "relaxed_in": "r²SCAN", "starting_structure": "a guess, made by putting other elements into another crystal's structure, and relaxing or resizing it with learned potentials"}, "ground_state": {"method": "r²SCAN", "program": "dft", "energy_above_hull_meV_per_atom": 6, "magnetic_order": "none"}, "notes_on_the_results": {"notes": ["The free electrons' plasma energy is 2.43 eV (3.0 along c, 2.1 along b and 2.1 along a). The plasmon is given for light polarised in the direction in which the crystal conducts best. That polarisation's ε₁ first rises through zero at 0.75 eV, but with an ε₂ of 7.4 that is too damped to count as a plasmon. The lowest zero that is sharp, or has little loss, is the plasmon at 20.12 eV.", "Up to 8 eV, the mean ε₂ of the transitions between bands has a local peak of 22 at 2.6 eV. For light polarised in the direction in which the crystal conducts best, the ε₂ of the transitions between bands is already over 1 at 0.3 eV, the lowest energy that is looked at, so no onset is given. A clear window, in which it stays under 1 just above the plasmon, is looked for only where the plasmon lies under 5 eV.", "At 633 nm, depending on the polarisation, the reflectance runs from 45 to 52%, a contrast of 8 points by the unrounded values.", "Between 0.5 and 5 eV, a small sphere of it in water absorbs with its most prominent peak at 0.74 eV, where its cross-section for each volume is 4.7 μm² per μm³ and ε is −0.89 + 8.0i for the polarisation that absorbs most. By 5 eV that cross-section has risen further, to 24. The sphere's plasmon needs ε₁ near −3.5 and a small ε₂.", "From 5.34 eV to 5.71 eV, ε₁ is negative for one polarisation and positive for another, and that is the widest of several such stretches. But to count as hyperbolic it has to be larger in size than ε₂ in both, and no such range is 0.05 eV wide. Within that stretch it comes nearest at 5.46 eV, where ε is −2.6 + 23i at 6° from c and 2.1 + 19i along b."]}, "run_times": {"this_property": ["r²SCAN single point with independent-particle optics (9 atoms, 486 k-points, 110 bands, k·p interpolation between the k-points): 2.2 min on 4 vCPUs (AMD EPYC)."]}}